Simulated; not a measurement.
{"material": "amorphous SiO₂/largely crystalline HfO₂ with an oxide layer of 75% Mo and 25% Sc", "family": "dipole layers between amorphous silica and largely crystalline hafnia", "design": {"dopant": "Sc", "codopant": "Mo", "share": 75}, "added_cations_1e14_per_cm2": {"Mo": 5.44, "Sc": 1.81}, "method": "Learned potentials made this structure. NEP89 quenched the two films, and PET-MAD relaxed them, and then, with every mass set to 25 u, melted the middle of the stack at 5000 K, held it at 3200 K for 4.5 ps, cooled it to 1400 K in 9 ps and then to 100 K, and relaxed it. r²SCAN at 500 eV (PAW, Γ point, dipole correction) then relaxed it for up to 12 steps, towards 0.12 eV/Å. Atoms tagged 0 stayed where the potentials put them, and those tagged 2 moved as one body. The undoped stacks' and crystalline oxides' values were calculated beforehand in the DFT code, with the same PAW files. A threshold shift is the vacuum step of a blank, which is the same stack with a layer of HfO₂, less this stack's.", "check_against_measurements": "This method missed its check: for six elements, differences between mean shifts were 0.32 V off, where 0.25 was allowed and predicting no change gives 0.44. That supports a large change's direction, and not its size. The other quantities are unchecked. No measured shift was compared for Mo. Measured with Sc alone, in other stacks: −0.05 V for a whole film of its oxide, with fixed charge taken out (Adachi et al., ECS Transactions 11(4), 157, 2007).", "limits": "There is no silicon channel, gate metal or fixed charge, and the layer was put at the interface by hand. The potentials have no explicit long-range electrostatics. PET-MAD's energies favour large dipoles more than r²SCAN's do, so it probably exaggerates differences between layers. The slab's free faces can set its gap. The melt's height is fixed by an assumed volume for each oxide, which the added thickness mostly repeats.", "note": "This is one small glass. Its step scatters from glass to glass by 0.6 to 1.2 V, depending on the layer, so only the mean of many is a prediction. A state's shares are as the DFT code divides it among the atoms, and another division would give other shares.", "zero_of_the_shifts": "The blank only adds HfO₂ to HfO₂, which should shift nothing, yet its vacuum step lies 0.26 ± 0.05 V from that of the stack with no layer, for an unknown cause. So the zero of these shifts is unsure by about that much, and those from the blank were mostly more negative than the measured ones. This layer's mean shift is negative from the blank and positive from the stack with no layer, so the calculation doesn't show which way it moves a threshold.", "threshold_shift_of_all_cells_V": {"mean": -0.142, "standard_error": 0.07, "cells": 127, "mean_from_the_stack_with_no_layer": 0.121}, "r2SCAN": {"vacuum_step_hafnia_less_silica_eV": -0.351, "slab_gap_eV": 1.401, "highest_filled_state_shares": {"O": 0.95, "Si": 0.0, "Hf": 0.05, "Sc": 0.0, "Mo": 0.0}, "lowest_empty_state_shares": {"O": 0.36, "Si": 0.02, "Hf": 0.0, "Sc": 0.01, "Mo": 0.61}, "threshold_shift_V": -0.617, "largest_force_left_eV_per_angstrom": 0.07, "dopants": {"Mo": {"effective_coordination_number": 4.24, "oxygen_bond_angstrom": 1.809, "share_of_its_oxygens_on_Si": 0.36, "share_of_its_oxygens_on_Hf": 0.39}, "Sc": {"effective_coordination_number": 5.08, "oxygen_bond_angstrom": 2.076, "share_of_its_oxygens_on_Si": 0.22, "share_of_its_oxygens_on_Hf": 0.44}}, "Si_O_Si_bridges": 42, "oxygens_on_one_Si": 12, "O_O_bonds": 0}, "structure_from_the_learned_potentials": {"cell_angstrom": [10.5, 10.5, 30.0], "elements": "O O O Si O O Si O O Si Si Si O O Si Si O Si O Si O Si Si Si O O Si O Si O O O Si Si O O Si O O Si O O Si O O O O O O O O O O Si O Si Si O O Si O O O O O O O O Si O O O O Hf Hf O O O O O O O O Hf Hf O O Hf O O O Hf O O O O Hf Hf O O O O Hf O Hf O O O Hf O Hf Hf O O O O O Hf Hf Hf O O O Hf Hf O O Hf O Hf O O O Hf O Hf O O O O Hf O Hf O O O O O O Sc Mo O O O O Mo O O O Mo O O O Mo O O Mo O O O Mo Sc O", "tags": "01101111001111000100001000001101110101111011110100001100111001111000101021211221222121121211111111222211122221221211122112212211122222112112221111111111111111111111111111111", "positions_angstrom": [[9.99, 1.163, 5.252], [6.652, 1.362, 10.771], [4.078, 8.004, 12.862], [6.334, 0.602, 7.042], [10.14, 8.254, 9.212], [7.286, 5.879, 12.826], [7.1, 5.925, 14.461], [0.126, 9.203, 11.469], [8.33, 4.993, 7.744], [7.31, 4.896, 9.008], [10.467, 1.597, 9.107], [5.555, 7.447, 9.623], [8.177, 9.599, 10.522], [4.897, 2.185, 12.659], [10.016, 8.405, 7.632], [2.273, 7.023, 6.862], [2.165, 5.665, 5.964], [8.422, 5.714, 11.681], [5.89, 4.426, 8.328], [10.462, 2.546, 6.041], [2.137, 4.033, 8.033], [7.879, 7.685, 5.818], [4.307, 4.888, 14.333], [8.198, 4.75, 6.127], [9.816, 9.944, 7.132], [5.176, 10.099, 6.49], [4.969, 8.501, 6.712], [7.59, 0.715, 6.023], [6.283, 2.524, 11.879], [8.927, 1.38, 9.507], [8.616, 7.689, 7.256], [5.802, 3.878, 11.035], [4.277, 1.997, 14.122], [9.404, 8.551, 10.619], [2.608, 6.528, 8.387], [8.168, 4.679, 10.395], [9.007, 10.452, 5.806], [4.654, 0.628, 14.882], [3.337, 4.406, 10.197], [7.63, 0.466, 9.841], [2.716, 9.216, 10.699], [3.49, 7.952, 6.267], [4.533, 4.907, 11.158], [8.883, 7.183, 11.259], [0.525, 2.693, 10.183], [4.093, 8.381, 15.491], [8.546, 9.016, 5.055], [7.804, 4.609, 15.108], [6.987, 0.029, 8.407], [0.841, 7.789, 6.911], [8.214, 6.169, 5.285], [1.482, 3.083, 5.68], [4.705, 6.384, 10.521], [4.101, 9.016, 11.561], [6.249, 7.796, 5.974], [5.566, 3.624, 6.929], [2.255, 5.129, 9.221], [4.199, 5.008, 12.735], [0.914, 0.299, 9.436], [2.477, 4.132, 6.448], [10.492, 2.224, 7.624], [7.48, 2.722, 12.936], [6.873, 6.544, 9.301], [5.418, 8.733, 10.648], [1.507, 0.78, 11.95], [5.664, 2.043, 7.242], [4.088, 3.887, 6.301], [4.992, 8.235, 8.3], [1.348, 10.076, 10.844], [6.736, 4.058, 5.881], [0.933, 5.232, 10.203], [9.41, 3.754, 5.697], [3.615, 0.44, 22.931], [9.039, 0.467, 20.825], [2.202, 5.696, 23.416], [10.237, 2.092, 20.879], [2.462, 9.116, 21.189], [8.823, 2.198, 24.896], [8.825, 9.194, 24.897], [1.378, 9.977, 14.2], [1.087, 0.447, 23.131], [6.338, 3.948, 23.131], [0.765, 9.198, 24.943], [6.553, 2.304, 19.597], [10.119, 0.446, 24.523], [2.432, 5.91, 21.322], [10.165, 1.232, 15.046], [2.203, 9.196, 23.417], [0.23, 3.991, 19.364], [8.824, 5.698, 24.898], [2.712, 7.372, 19.27], [1.269, 2.218, 19.521], [8.068, 3.609, 19.058], [4.172, 5.701, 17.63], [5.252, 0.726, 19.645], [2.447, 1.995, 21.207], [3.853, 7.397, 20.939], [6.418, 9.404, 19.518], [8.866, 7.441, 22.939], [3.573, 9.194, 24.89], [8.867, 0.442, 22.94], [0.765, 2.197, 24.944], [9.246, 0.759, 16.876], [5.018, 9.057, 20.935], [1.232, 5.723, 19.724], [6.339, 0.449, 23.131], [3.614, 3.944, 22.933], [1.086, 3.946, 23.128], [4.866, 7.446, 24.518], [7.939, 8.048, 18.974], [7.455, 9.198, 23.424], [2.201, 2.198, 23.416], [7.712, 9.21, 21.258], [6.013, 2.197, 24.945], [7.651, 2.236, 21.291], [2.809, 4.059, 19.303], [10.25, 9.48, 20.553], [4.866, 0.446, 24.517], [10.119, 3.946, 24.522], [1.361, 9.038, 19.289], [5.124, 3.409, 20.411], [1.088, 7.446, 23.13], [6.34, 7.448, 23.133], [9.121, 4.039, 20.793], [4.866, 3.946, 24.517], [6.013, 5.696, 24.945], [2.573, 2.017, 14.193], [3.619, 7.732, 17.346], [5.03, 5.981, 20.082], [7.453, 2.198, 23.423], [3.572, 2.195, 24.887], [3.574, 5.698, 24.888], [0.766, 5.695, 24.943], [10.119, 7.446, 24.522], [0.103, 7.365, 19.375], [8.997, 7.406, 20.744], [3.616, 7.442, 22.932], [8.178, 2.321, 16.375], [8.296, 9.518, 16.754], [8.864, 3.945, 22.94], [7.454, 5.697, 23.425], [6.013, 9.199, 24.944], [3.632, 0.355, 20.82], [5.686, 3.51, 17.976], [5.146, 8.585, 18.2], [1.987, 8.842, 17.417], [6.419, 9.144, 14.027], [1.393, 5.65, 17.461], [10.465, 0.999, 18.37], [8.863, 2.988, 14.349], [4.762, 9.338, 14.119], [4.278, 10.33, 12.497], [7.823, 5.742, 21.182], [2.348, 0.388, 19.276], [7.772, 0.544, 19.158], [8.265, 7.611, 16.989], [5.506, 5.861, 14.807], [2.864, 5.201, 15.048], [9.877, 7.233, 16.861], [1.089, 1.07, 13.744], [0.086, 4.136, 15.364], [4.651, 3.379, 14.884], [7.708, 7.246, 15.187], [1.588, 4.433, 16.218], [9.703, 4.99, 12.415], [10.33, 2.498, 12.871], [4.506, 4.575, 19.075], [10.261, 5.708, 21.133], [7.444, 6.055, 17.483], [1.935, 2.966, 17.069], [0.477, 3.897, 11.568], [7.463, 4.107, 17.153], [1.902, 3.963, 12.408]]}, "structure_after_r2SCAN": {"cell_angstrom": [10.5, 10.5, 30.0], "elements": "O O O Si O O Si O O Si Si Si O O Si Si O Si O Si O Si Si Si O O Si O Si O O O Si Si O O Si O O Si O O Si O O O O O O O O O O Si O Si Si O O Si O O O O O O O O Si O O O O Hf Hf O O O O O O O O Hf Hf O O Hf O O O Hf O O O O Hf Hf O O O O Hf O Hf O O O Hf O Hf Hf O O O O O Hf Hf Hf O O O Hf Hf O O Hf O Hf O O O Hf O Hf O O O O Hf O Hf O O O O O O Sc Mo O O O O Mo O O O Mo O O O Mo O O Mo O O O Mo Sc O", "tags": "01101111001111000100001000001101110101111011110100001100111001111000101021211221222121121211111111222211122221221211122112212211122222112112221111111111111111111111111111111", "positions_angstrom": [[9.99, 1.163, 5.252], [6.689, 1.402, 10.711], [4.268, 8.169, 12.808], [6.334, 0.602, 7.042], [10.186, 8.287, 9.2], [7.273, 5.984, 12.611], [7.197, 6.116, 14.24], [0.19, 9.249, 11.457], [8.33, 4.993, 7.744], [7.31, 4.896, 9.008], [10.512, 1.616, 9.111], [5.598, 7.475, 9.605], [8.223, 9.609, 10.512], [4.926, 2.344, 12.524], [10.016, 8.405, 7.632], [2.273, 7.023, 6.862], [2.165, 5.665, 5.964], [8.494, 5.735, 11.584], [5.89, 4.426, 8.328], [10.462, 2.546, 6.041], [2.137, 4.033, 8.033], [7.879, 7.685, 5.818], [4.451, 4.991, 14.227], [8.198, 4.75, 6.127], [9.816, 9.944, 7.132], [5.176, 10.099, 6.49], [4.969, 8.501, 6.712], [7.59, 0.715, 6.023], [6.341, 2.61, 11.768], [8.971, 1.379, 9.503], [8.616, 7.689, 7.256], [5.885, 3.963, 10.896], [4.392, 2.137, 14.019], [9.474, 8.59, 10.613], [2.608, 6.528, 8.387], [8.261, 4.681, 10.329], [9.007, 10.452, 5.806], [4.939, 0.795, 14.712], [3.37, 4.422, 10.155], [7.67, 0.471, 9.822], [2.77, 9.234, 10.649], [3.49, 7.952, 6.267], [4.583, 4.953, 11.067], [9.03, 7.189, 11.219], [0.6, 2.709, 10.16], [4.808, 8.555, 15.31], [8.546, 9.016, 5.055], [8.012, 4.854, 14.853], [6.987, 0.029, 8.407], [0.841, 7.789, 6.911], [8.214, 6.169, 5.285], [1.482, 3.083, 5.68], [4.691, 6.443, 10.458], [4.181, 9.109, 11.47], [6.249, 7.796, 5.974], [5.566, 3.624, 6.929], [2.254, 5.136, 9.212], [4.301, 5.076, 12.639], [0.962, 0.316, 9.412], [2.477, 4.132, 6.448], [10.492, 2.224, 7.624], [7.532, 2.834, 12.814], [6.903, 6.544, 9.312], [5.511, 8.786, 10.584], [1.599, 0.797, 11.933], [5.664, 2.043, 7.242], [4.088, 3.887, 6.301], [4.992, 8.235, 8.3], [1.415, 10.117, 10.824], [6.736, 4.058, 5.881], [0.944, 5.247, 10.185], [9.41, 3.754, 5.697], [3.966, 0.851, 22.546], [9.436, 0.834, 20.427], [2.553, 6.108, 23.031], [10.588, 2.462, 20.544], [2.786, 9.546, 20.783], [9.174, 2.61, 24.511], [9.176, 9.605, 24.512], [1.694, 10.012, 14.193], [1.438, 0.859, 22.746], [6.689, 4.36, 22.746], [1.116, 9.609, 24.558], [6.848, 2.713, 19.278], [10.47, 0.858, 24.138], [2.773, 6.333, 20.942], [10.395, 1.285, 15.0], [2.554, 9.608, 23.031], [0.56, 4.372, 19.081], [9.175, 6.11, 24.513], [2.956, 7.782, 18.913], [1.623, 2.588, 19.205], [8.426, 3.938, 18.715], [4.388, 6.057, 17.303], [5.623, 1.1, 19.29], [2.806, 2.403, 20.827], [4.154, 7.834, 20.546], [6.719, 9.788, 19.202], [9.217, 7.853, 22.554], [3.924, 9.606, 24.504], [9.218, 0.854, 22.555], [1.115, 2.609, 24.559], [9.304, 0.974, 16.872], [5.351, 9.479, 20.642], [1.534, 6.145, 19.377], [6.69, 0.861, 22.746], [3.964, 4.355, 22.548], [1.436, 4.358, 22.743], [5.217, 7.858, 24.133], [8.237, 8.431, 18.606], [7.806, 9.609, 23.039], [2.552, 2.609, 23.03], [8.026, 9.647, 20.861], [6.363, 2.608, 24.559], [7.996, 2.586, 20.909], [3.113, 4.444, 18.987], [10.575, 9.751, 20.386], [5.217, 0.857, 24.131], [10.47, 4.358, 24.137], [1.609, 9.519, 18.894], [5.43, 3.785, 20.09], [1.439, 7.858, 22.745], [6.691, 7.86, 22.748], [9.457, 4.451, 20.448], [5.217, 4.358, 24.132], [6.364, 6.108, 24.56], [2.718, 2.103, 14.152], [3.908, 8.083, 17.053], [5.34, 6.386, 19.732], [7.804, 2.609, 23.038], [3.922, 2.606, 24.501], [3.924, 6.11, 24.503], [1.117, 6.107, 24.558], [10.47, 7.857, 24.137], [0.39, 7.789, 18.952], [9.35, 7.827, 20.368], [3.966, 7.854, 22.546], [8.428, 2.582, 16.143], [8.337, 9.827, 16.392], [9.215, 4.357, 22.555], [7.805, 6.109, 23.04], [6.364, 9.61, 24.559], [3.982, 0.745, 20.452], [5.984, 3.897, 17.662], [5.394, 8.885, 18.01], [2.316, 9.246, 17.034], [6.769, 9.493, 13.502], [1.498, 5.928, 17.137], [10.741, 0.976, 18.288], [8.981, 3.157, 14.156], [5.141, 9.574, 13.88], [4.399, 10.477, 12.304], [8.164, 6.126, 20.789], [2.742, 0.809, 18.883], [8.121, 0.931, 18.695], [8.428, 7.927, 16.637], [5.64, 5.968, 14.683], [2.991, 5.316, 14.881], [10.049, 7.621, 16.424], [1.255, 1.066, 13.758], [0.207, 4.309, 15.152], [4.798, 3.497, 14.794], [7.784, 7.487, 14.869], [1.69, 4.612, 16.021], [9.706, 4.977, 12.4], [10.436, 2.516, 12.774], [4.806, 4.973, 18.76], [10.596, 6.148, 20.774], [7.699, 6.375, 17.226], [1.982, 3.167, 16.964], [0.532, 3.903, 11.568], [7.773, 4.427, 16.877], [1.972, 4.048, 12.377]]}, "run_times": ["melt and quench of 2 cells with the learned potential PET-MAD, 64 runs (173 atoms): 3,276 to 6,754 s each on 4 vCPUs (AMD EPYC).", "r²SCAN relaxation, 128 runs (173 atoms): 110 to 1,056 s each on 16 vCPUs (AMD EPYC, Intel Xeon).", "HSE06 single point, 4 runs (173 atoms): 512 to 878 s each on 16 vCPUs (AMD EPYC, Intel Xeon)."]}